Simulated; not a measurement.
{"material": "amorphous Ge₆₀Bi₃₄Si₆ oxide", "nominal_atomic_percent": {"Bi": 12.01, "Ge": 21.2, "O": 64.66, "Si": 2.12}, "how_its_cells_were_made": "The learned potential PET-MAD-S 1.6 cooled 6 melts of about 99 atoms (starting temperature 3400 to 4100 K) at 75 to 91 K/ps, with its pressure corrected to DFT's, to 45% of their starting temperature, and then to 300 K in a few ps. VASP, in r²SCAN+rVV10 without spin, then relaxed each glass's atoms and volume at 0 K. Springs kept the hot anions from pairing. So fast a quench leaves more disorder than a real glass has, and the composition may really crystallise or unmix.", "cell": "Number 6 of 6. One cell's values scatter about the glass's.", "atoms_in_the_cell": {"Bi": 12, "Ge": 21, "O": 64, "Si": 2}, "structure": {"method": "A learned potential's quench, last relaxed in r²SCAN+rVV10 by our DFT code.", "cubic_cell_side_angstrom": 11.259, "positions_angstrom": {"Bi": [[8.45, 10.6, 4.37], [6.27, 2.72, 9.99], [8.68, 8.54, 0.93], [5.69, 6.26, 11.14], [4.27, 9.57, 5.62], [8.79, 5.47, 5.63], [0.13, 0.43, 6.68], [2.95, 4.7, 6.09], [10.05, 3.72, 8.55], [3.06, 10.02, 10.51], [6.21, 3.32, 3.61], [9.32, 5.33, 1.29]], "Ge": [[9.35, 2.48, 2.92], [1.17, 8.22, 5.63], [2.29, 7.29, 8.43], [0.06, 10.56, 1.03], [2.88, 4.8, 10.23], [4.06, 0.08, 2.68], [6.92, 5.72, 8.36], [1.8, 1.83, 1.78], [11.18, 7.57, 2.71], [6.34, 10.46, 9.12], [3.17, 8.33, 1.88], [1.7, 5.16, 1.87], [10.02, 8.17, 7.46], [9.39, 1.53, 11.1], [10.67, 6.84, 10.02], [6.71, 11.07, 0.94], [8.0, 1.06, 7.34], [7.11, 8.57, 6.7], [3.8, 1.04, 7.91], [1.52, 1.98, 10.0], [5.74, 3.36, 6.71]], "O": [[6.4, 7.09, 9.35], [9.77, 8.13, 9.2], [1.69, 7.53, 2.27], [7.1, 3.59, 5.5], [4.57, 3.35, 5.32], [1.79, 3.63, 9.46], [6.83, 2.34, 7.8], [8.33, 4.75, 7.7], [9.89, 5.28, 10.12], [9.79, 2.59, 1.2], [10.17, 6.58, 6.85], [2.1, 7.06, 6.67], [3.31, 5.19, 2.55], [2.79, 8.9, 8.71], [5.82, 5.36, 3.21], [7.55, 1.21, 0.31], [3.11, 1.54, 2.9], [7.82, 0.05, 8.8], [5.17, 0.52, 1.37], [1.3, 3.46, 1.61], [10.33, 4.05, 5.95], [7.33, 0.34, 5.94], [5.99, 9.32, 7.86], [3.59, 0.15, 6.49], [10.86, 2.69, 3.74], [7.6, 6.64, 0.78], [7.36, 9.97, 2.09], [10.36, 11.25, 5.0], [3.9, 6.16, 4.96], [1.93, 5.65, 0.18], [4.34, 2.68, 7.87], [9.8, 11.09, 0.27], [8.76, 9.24, 6.86], [2.23, 9.33, 4.85], [8.36, 3.96, 3.06], [2.42, 1.44, 0.15], [0.24, 9.01, 6.95], [4.44, 7.62, 2.85], [5.57, 4.89, 7.56], [1.45, 4.38, 4.64], [6.39, 9.94, 10.79], [3.62, 8.16, 0.2], [7.3, 6.86, 6.94], [1.03, 9.87, 11.04], [0.12, 5.69, 2.47], [9.63, 1.61, 7.37], [10.61, 7.26, 0.43], [0.0, 7.61, 4.49], [6.9, 4.73, 10.02], [4.37, 4.14, 10.79], [9.36, 7.25, 2.62], [2.24, 0.91, 8.79], [11.06, 1.79, 10.09], [0.97, 2.26, 6.05], [0.55, 0.65, 2.03], [6.55, 8.92, 5.14], [8.23, 1.23, 3.3], [10.73, 9.33, 2.17], [3.0, 10.09, 1.98], [3.37, 6.02, 9.01], [8.65, 2.61, 9.87], [4.9, 10.82, 4.06], [4.95, 0.3, 9.1], [0.81, 6.62, 9.04]], "Si": [[4.38, 6.07, 3.43], [0.25, 3.35, 5.08]]}}, "density": {"method": "The volume that VASP's r²SCAN+rVV10 gave after the learned potential's quench.", "known_error": "It was 4% from the measured density (root mean square) in 45 oxide glasses and dense films.", "g_per_cm3": 5.95}, "thermal_conductivity": {"method": "Calculated by the harmonic theory of Allen and Feldman, in r²SCAN+rVV10 without spin, by our plane-wave PAW DFT code. That relaxed the cell's atoms again at its volume, to 0.003 eV/Å, and found its force constants by perturbation theory, at 500 eV and Γ. They were interpolated to 4×4×4 wavevectors, with the long-ranged forces of the Born charges. A mode's diffusivity sums its couplings to the others by the heat flux, and we gave that sum's delta function a Gaussian's standard deviation of 1 meV, which is four spacings of the lower half of the modes. The modes have Bose–Einstein statistics, and the structure is frozen at every temperature. Anharmonicity, the long free paths of sound waves, any electrons' heat and a film's interfaces are left out.", "known_error": "It usually reads low, and it failed its check on films. For about 55 bulk oxide glasses at room temperature, it gave a median 0.8 of the measured value, and 0.65 to 1.1 for eight in ten. About a quarter of those were measured as diffusivities, which we multiplied by our own heat capacities. For 19 oxide and nitride films the median was 0.8 too, but that range was 0.5 to 1.6, and it predicted the changes between one laboratory's films no better than assuming none. In–Zn and In–Ga–Zn oxides read 0.45 to 0.75, and no oxide of Hf or Zr could be checked. Other temperatures are nearly unchecked, and the cold values can be much lower still, as Si₃N₄'s was at 100 K.", "at_300_k_w_per_m_k": 0.509, "along_x_y_and_z_at_300_k_w_per_m_k": [0.491, 0.536, 0.501], "by_temperature_w_per_m_k": {"100 K": 0.298, "150 K": 0.384, "200 K": 0.441, "250 K": 0.481, "300 K": 0.509, "400 K": 0.546, "500 K": 0.567, "600 K": 0.58}}, "dielectric_response": {"method": "Perturbation theory in r²SCAN+rVV10 by our DFT code, on a shifted 2×2×2 mesh, with the ions' part from the harmonic modes at Γ. One soft mode can dominate that part in a cell.", "known_error": "These weren't themselves checked against measurements. In 356 oxide cells both constants were a median 2% above those of a method in VASP, whose static constant erred by about 25% against measured oxides. That one was 1.6 to 1.8 times too high for five of nine films with much La or Zr, and only 0.4 to 0.6 of the four highest measured constants, those of Nb₂O₅, SrTa₂O₆, LaLuO₃ and a bismuth borate.", "electronic_dielectric_constant": 3.71, "static_dielectric_constant": 12.4, "mean_born_charges_e": {"Bi": 3.92, "Ge": 3.52, "O": -2.0, "Si": 3.52}}, "run_times": ["r²SCAN+rVV10 relaxation, perturbation theory with a field and Allen–Feldman sums in our DFT code (99 atoms): 785 s on 16 vCPUs (AMD EPYC)."]}